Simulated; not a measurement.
{"formula": "RhPdGe", "space_group": "F-43m", "property": "optical response and colour of a metal", "method": {"name": "r²SCAN", "program": "dft", "known_error": "In our tests on 21 metals, its reflectance near 633 nm missed the measured one by 4 percentage points in the median, but by 19 to 28 in copper, TiN and AuAl₂, and in an earlier test by 38 in VN."}, "notes": ["The spectrum is that of independent particles, without local fields or spin–orbit coupling. The free electrons' damping isn't calculated, but taken as 0.1 eV. The transitions between bands are smeared by 0.1 eV, and their lifetimes, which would smooth peaks and dips, are left out.", "A reflectance is a flat surface's at normal incidence, and the colour is that of its mirror reflection in daylight. They and ε are means over polarisations. The film is free-standing and has that mean ε, and the sunlight is AM1.5G. The sphere is far smaller than the wavelength, and a value for a range is a mean over photon energy. The dip is the lowest clear local minimum from 390 to 750 nm, and its place is only rough.", "The lowest plasmon is taken as the first energy at which ε₁ rises through zero with an ε₂ under 2, or under 5 if that zero is sharp. The strongest peak of energy loss can lie far higher. Over 8 eV ε₁ often grazes zero, so the plasmon can be many eV wide, and another zero could have counted. Its energy hasn't been tested against measurement."], "caution": "The crystal's structure or ground state is in some doubt; see the notes after the results.", "structure": {"cell": {"a": 5.744}, "sites": [["Rh", "4a", 0, 0, 0], ["Pd", "4b", 0.5, 0.5, 0.5], ["Ge", "4c", 0.25, 0.25, 0.25]], "relaxed_in": "r²SCAN", "starting_structure": "a calculated one from the Alexandria database"}, "values": {"unscreened_plasma_energy_of_free_electrons_eV": 5.89, "lowest_plasmon_eV": 13.87, "interband_onset_eV": null, "reflectance_percent": {"450 nm": 44, "550 nm": 52, "633 nm": 56, "650 nm": 56}, "permittivity_at_633_nm": {"ε1": -2.8, "ε2": 19}, "dip_in_reflectance": {"wavelength_nm": 410, "reflectance_percent": 40}, "interband_ε2": {"0.5 eV": 13, "0.75 eV": 14, "1 eV": 16, "1.25 eV": 18, "1.5 eV": 21, "2 eV": 18, "3 eV": 11, "5 eV": 7.8}, "plasmonic_quality_−ε1/ε2_at_633_nm": 0.15, "colour_CIELAB": {"L*": 77, "a*": 2, "b*": 9, "C*": 9}, "sunlight_absorbed_by_an_opaque_piece_percent": 42, "daylight_through_a_10_nm_film_percent": 30, "absorption_of_a_small_sphere_in_water_um2_per_um3": {"400 to 700 nm": 18, "700 to 1350 nm": 6.7}, "mean_interband_ε2_from_800_to_2500_nm": 16}, "ground_state": {"method": "r²SCAN", "program": "dft", "energy_above_hull_meV_per_atom": 23, "magnetic_order": "none"}, "notes_on_the_results": {"notes": ["The mean ε₁ first rises through zero at 1.41 eV, but with an ε₂ of 21 that is too damped to count as a plasmon. The lowest zero that is sharp, or has little loss, is the plasmon at 13.87 eV.", "Up to 8 eV, the mean ε₂ of the transitions between bands has local peaks of 22 at 1.6 eV and 14 at 3.4 eV. It is already over 1 at 0.3 eV, the lowest energy that is looked at, so no onset is given. A clear window, in which it stays under 1 just above the plasmon, is looked for only where the plasmon lies under 5 eV.", "The absorption of a small sphere of it in water has no strong, clear peak between 0.5 and 5 eV, but rises to 66 μm² per μm³ by 5 eV. The sphere's plasmon needs ε₁ near −3.5 and a small ε₂.", "The remaining notes are on the crystal's structure and ground state.", "The crystal lies 23 meV per atom above another structure of this formula, one built by analogy with a form of MgRhGe, in space group Pnma."]}, "run_times": {"this_property": ["r²SCAN single point with independent-particle optics (3 atoms, 11×11×11 k-mesh, 51 bands, k·p interpolation between the k-points): 34 s on 4 vCPUs (Intel Xeon)."]}}